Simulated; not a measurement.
{"formula": "K3AmF8", "space_group": "I4/mmm", "property": "orbital make-up of the electronic states", "method": {"name": "r²SCAN, with Löwdin's projections of the states", "program": "our DFT code", "known_error": "In our tests on 61 crystals, our DFT code and VASP agreed within 0.05 eV on a centre and 1 point on a share nine times in ten, but another choice of orbitals often changes a share by 10 to 60% of itself, and typically moves a centre by 0.1 eV, or by 0.3 for an early metal's d and 0.7 for a metal's p."}, "notes": ["Our DFT code projects the states on free atoms' orbitals, made orthogonal by Löwdin's method, and our own script averages over energy, so counts and shares are approximate.", "A shell's centre is the mean energy of the middle 80% of its filled states, over all its element's atoms, and its marks are the means around their 10% and 90% points. Its count includes its share of the bonds, so a formally empty shell has one too.", "What a shell has below the lowest energy that is counted, as in the 2s bands of N, O and F, is left out, so its count can be short.", "Energies are from the valence-band top, and states are counted down to −12 eV, or −17 for K 3p. A shell may have gaps between its marks, so its centre is a mean and needn't be a level. Weight in a distant band can pull a mark far out, and the centre too.", "In reality the 5f states of Am are much changed by spin–orbit coupling and by correlation, which are left out, so their figures are only a rough guide.", "The shares of the highest filled and the lowest empty state are means over any states that are degenerate with them. Those within 0.3 eV can differ, since a flatter band nearby can outweigh that state.", "The rest of the states lies in shells that aren't named, such as most elements' outer s, or in no orbital, as between the atoms. Most metals' empty p shells aren't projected on, so their neighbours' counts and shares take in part of that weight.", "The d shell of Am is wide enough to take in part of the neighbours' states, so its weight in the filled states can be too high.", "The remaining notes are on the crystal's structure and ground state.", "Nearly all the compounds of Am from which the hull is built are copies of like elements' compounds, so a missing competing phase is likelier than usual.", "A partly filled 5f shell has several states in r²SCAN, and a calculation can end in one that is up to 0.1 eV per atom above the lowest, with another gap and another ranking of the magnetic orders. In our tests against measurement, r²SCAN bound trivalent americium too weakly, by about 0.8 eV for each Am atom, and tetravalent by 0.4. So it can make americium divalent where it really isn't.", "r²SCAN puts the filled 5f levels of americium too high and the empty ones too low, so the real gap may be much wider than r²SCAN's, as it was by 1.5 to 2 eV in our tests of three dioxides.", "r²SCAN can choose the wrong magnetic order, or give one to a crystal that really has none."], "caution": "The crystal's structure or ground state is in some doubt; see the notes after the results.", "values": {"filled_shells": {"K 3p": {"electrons_per_atom": 6.0, "centre_eV": -9.71, "lower_mark_eV": -9.9, "upper_mark_eV": -9.6}, "Am 6d": {"electrons_per_atom": 1.1, "centre_eV": -3.11, "lower_mark_eV": -3.4, "upper_mark_eV": -2.9}, "Am 5f": {"electrons_per_atom": 5.5, "centre_eV": -1.74, "lower_mark_eV": -3.0, "upper_mark_eV": -0.4}, "F 2p": {"electrons_per_atom": 5.5, "centre_eV": -1.94, "lower_mark_eV": -3.2, "upper_mark_eV": -0.8}}, "shares_within_0.3_eV_of_the_valence_band_top_percent": {"F 2p": 50, "Am 5f": 46, "the rest": 4}, "shares_within_0.3_eV_of_the_conduction_band_bottom_percent": {"Am 5f": 73, "F 2p": 24, "the rest": 3}, "shares_of_the_highest_filled_state_percent": {"F 2p": 53, "Am 5f": 44, "the rest": 3}, "shares_of_the_lowest_empty_state_percent": {"Am 5f": 76, "F 2p": 21, "the rest": 3}, "other_spins_edge_below_the_valence_band_top_eV": 0.63, "other_spins_edge_above_the_conduction_band_bottom_eV": 1.39, "top_and_bottom_have_opposite_spins": false}, "structure": {"cell": {"a": 5.861, "c": 11.793}, "sites": [["K", "2a", 0, 0, 0], ["K", "4d", 0, 0.5, 0.25], ["Am", "2b", 0, 0, 0.5], ["F", "16m", 0.213, 0.213, 0.3912]], "relaxed_in": "r²SCAN", "starting_structure": "a guess, made by putting other elements into another crystal's structure, with its cell estimated from like compounds, by learned potentials and a fit to DFT's volumes"}, "ground_state": {"method": "r²SCAN", "program": "our DFT code", "energy_above_hull_meV_per_atom": 0, "magnetic_order": "ferromagnetic", "kind_of_order_is_decided_in_this_method": false}, "notes_on_the_results": {"notes": ["The highest energy at which K 3p holds most of the states is −9.55 eV, and the next band begins 6.15 eV above that.", "The remaining notes are on the crystal's structure and ground state.", "The ground state's moments on americium are the spins alone, without the orbital moments that spin–orbit coupling brings. The real moments on americium, and their order, may be quite different, or they may vanish.", "The magnetic order is undecided, since the lowest states are too close to rank with confidence.", "The gap depends on the order: in r²SCAN and on the same k-points, another state, with opposed spins and no net moment, has a gap that is 0.05 eV wider."]}, "run_times": {"this_property": ["Our DFT code, r²SCAN single point with density of states (12 atoms, 6×6×6 k-mesh, 11×11×11 k-mesh for the density of states, spin-polarised): 34 s on 16 vCPUs (AMD EPYC)."]}}